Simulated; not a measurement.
{"formula": "C16H14Br2CuN2O4", "space_group": "C2/c", "property": "Bader charges", "method": {"name": "r²SCAN+rVV10, with Bader's analysis of the density", "program": "our DFT code", "known_error": "In our tests on over 100 crystals, our DFT code's and VASP's mean charges of an element differed by 0.01 e in the median, and by about 0.3 e at most, in perchlorates, where our DFT code's match a calculation with all the electrons."}, "notes": ["Sites are numbered by element in the order of the structure's list, and are given only where an element's atoms differ by 0.05 e or more.", "A Bader charge is not an oxidation state: in a salt it's usually smaller, and in an alloy it also counts how the atoms share the space.", "Our own script averages the atoms' charges, and gives any maximum of the density on a bond between two like atoms of a non-metal or metalloid to those atoms.", "The remaining notes are on the crystal's structure and ground state.", "Without a U, the gap in r²SCAN+rVV10 of a compound with moments on an open d shell can be several times too narrow.", "r²SCAN+rVV10 can choose the wrong magnetic order, or give one to a crystal that really has none."], "caution": "The crystal's structure or ground state is in some doubt; see the notes after the results.", "structure": {"cell": {"a": 22.742, "b": 3.739, "c": 20.885, "beta": 115.86}, "sites": [["N", "8f", 0.0515, 0.0575, 0.4458], ["H", "8f", 0.0032, 0.1882, 0.6904], ["H", "8f", 0.0516, 0.2119, 0.2158], ["H", "8f", 0.057, 0.0833, 0.6514], ["H", "8f", 0.1377, 0.142, 0.4411], ["H", "8f", 0.1531, 0.4517, 0.6837], ["H", "8f", 0.2419, 0.0439, 0.5324], ["H", "8f", 0.2274, 0.0077, 0.7742], ["Cu", "4a", 0, 0, 0], ["C", "8f", 0.0246, 0.0284, 0.1723], ["C", "8f", 0.1144, 0.0358, 0.4728], ["C", "8f", 0.128, 0.2837, 0.0837], ["C", "8f", 0.1546, 0.1149, 0.0409], ["C", "8f", 0.1727, 0.4192, 0.1506], ["C", "8f", 0.2226, 0.0883, 0.0654], ["C", "8f", 0.2394, 0.3876, 0.1742], ["C", "8f", 0.264, 0.2191, 0.1313], ["O", "8f", 0.0259, 0.2366, 0.3805], ["O", "8f", 0.0656, 0.3197, 0.0638], ["Br", "8f", 0.1444, 0.3518, 0.8343]], "relaxed_in": "r²SCAN+rVV10", "starting_structure": "a measured one from the Crystallography Open Database"}, "values": {"mean_charges_e": {"N": -0.7, "H": 0.06, "Cu": 1.18, "C": 0.21, "O": -0.96, "Br": -0.11}, "charges_of_unlike_sites_e": {"H1": 0.03, "H2": 0.05, "H3": 0.06, "H4": 0.11, "H5": 0.06, "H6": 0.05, "H7": 0.08, "C1": 0.45, "C2": 0.63, "C3": 0.77, "C4": 0.0, "C5": -0.04, "C6": 0.01, "C7": -0.01, "C8": -0.11, "O1": -0.73, "O2": -1.2}, "mean_basin_volumes_Å3": {"N": 11.3, "H": 6.5, "Cu": 11.2, "C": 9.5, "O": 13.4, "Br": 34.2}}, "ground_state": {"method": "r²SCAN+rVV10", "program": "our DFT code", "energy_above_hull_meV_per_atom": 392, "magnetic_order": "ferromagnetic", "kind_of_order_is_decided_in_this_method": false}, "notes_on_the_results": {"notes": ["The remaining notes are on the crystal's structure and ground state.", "The crystal's relaxation moved far from the starting structure.", "Its volume ends 7% smaller and its cell's a ends 8% shorter than in the measured structure from which it began. The calculation leaves out thermal and zero-point expansion.", "The magnetic order is undecided, since the lowest states are too close to rank with confidence."]}, "run_times": {"this_property": ["Our DFT code, r²SCAN+rVV10 single point with Bader charges (78 atoms, 60 k-points, spin-polarised): 2.9 min on 16 vCPUs (Intel Xeon)."]}}